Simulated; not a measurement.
{"material": "IrSn₂ on AlGaN₂(0001)", "family": "contacts to nitride semiconductors", "design": {"semiconductor": "AlGaN2", "face": "(0001)", "contact": "IrSn2"}, "name": "IrSn₂ on AlGaN₂(0001)", "semiconductor": "AlGaN2", "semiconductor_face": "(0001)", "contact": "IrSn2", "contact_structure": "relaxed from COD 9009019", "contact_space_group": "Fm-3m", "spin": "none, so any magnetic order is left out", "terminating_element": null, "segregated_element": null, "method": "Periodic cells of alternating semiconductor and contact, each with two interfaces and its own orientation of the contact, which takes the strain. The learned potential PET-MAD chose each cell's endings and arrangement. Our DFT code then relaxed all but the semiconductor's middle in r²SCAN (PAW, 480 eV). A barrier joins r²SCAN's Fermi level to the bulk's HSE06 band edges through the electrostatic potential in that middle, with spin–orbit coupling in the valence edge. It is the named face's, and the interface energy is the mean of that face's and the opposite one's. The interface energy is against the bulk semiconductor and the strained contact, whose strain energy is the learned potential's, at the chemical potentials given, which are in the middle of any range that is left free, and against the pure element for any added atoms. That with no reservoir has each cell at the potentials that favour it least, of those that the two crystals allow with the difference between the two mixed elements held as given. A relaxation has settled once its forces are under 0.12 eV/Å and the next step promises under 0.03 eV, or once they are under 0.35 eV/Å and two steps have gained under 0.03 eV.", "check_against_measurements": {"summary": "This method failed its comparison with measurements on such contacts. Against published electron barriers of 13 contacts on GaN and AlN, it was 1.16 eV off (root mean square), though studies of n-type and p-type layers differ by more than that among themselves. Within one study, the difference between two contacts was 1.00 eV off, which is worse than the 0.42 eV of predicting none. AlGaN₂, BN, most compounds and interface energies are unchecked. That comparison came before the search was made to favour stoichiometric faces, and a rerun of most of its cases was still worse than predicting none. The calculated gaps of GaN and AlN are 3.15 and 5.61 eV, against a measured 3.43 (Liu et al., MRS Proceedings) and 6.02 (Physical Review B 82, 075208, 2010). So these values are this method's, and aren't known to be a real contact's.", "properties": {}}, "notes": ["across this face the ordered alloy is a stack of pure planes, and each face is tried with only three of its four endings, so which parent compound's layer the contact meets, and a surplus of up to a plane, needn't be a preference", "on this polar face the barrier is rough, as the potential's slope in the semiconductor's middle is followed in a straight line to the face", "every interface is clean and at 0 K; the search lets the outer 3 to 4 Å of each crystal mix, which for a reactive metal can take up most or all of the contact, as that may be only 11 Å thick", "the search is short and can miss the lowest arrangement, and the barriers have no image lowering or band bending", "the k-mesh is shifted to leave out the zone's centre, so states at a band's very edge aren't sampled; a negative barrier means that the Fermi level lies in the band, and its size is rough", "VASP supplied the band edges' small steps from the k-mesh to the true extrema, and the spin–orbit shift", "the two mixed elements' chemical potentials differ as the energies of formation of AlN and GaN do, or as nearly as the contact allows", "in choosing the cells, any more or less N than a stoichiometric face has was priced at whichever end of the semiconductor's range of chemical potentials favours it least", "AlGaN₂ is an ordered crystal, which stands for the alloy with equal parts", "the search could add or remove outer atoms, so the element that meets the contact needn't be the one that usually ends this face"], "electron_barrier_eV": 1.73, "hole_barrier_eV": 2.45, "hse06_band_gap_eV": 4.18, "interface_energy_J_per_m2": 1.69, "interface_energy_with_no_reservoir_J_per_m2": 1.73, "values_are": "means over the cells", "cells_without_a_result": 0, "barrier_standard_error_eV": 0.19, "barrier_standard_error_is": "from the 0.27 eV by which such a contact's cells usually scatter", "chemical_potentials_against_the_elements_eV": {"Al": -2.6, "Ga": -0.65, "N": -0.65, "Ir": -0.57, "Sn": -0.29}, "cells": [{"contact_face": "(111)", "contact_strains_percent": [6.7, 6.7], "area_angstrom2": 60.0, "formula": "Al28Ga35Ir12N63Sn23", "electron_barrier_eV": 1.8, "hole_barrier_eV": 2.39, "interface_energy_J_per_m2": 1.66, "rough_electron_barrier_at_the_opposite_face_eV": 2.6, "k_mesh": [4, 4, 1], "largest_force_eV_per_angstrom": 0.099, "relaxation_settled": true, "thickest_mixed_layer_angstrom": 0.0, "contact_atoms": 35, "contact_atoms_over_3.6_angstrom_from_the_semiconductors": 21, "structure_from_the_learned_potential": {"lattice_angstrom": [[-1.573, 8.172, 0.0], [-6.291, -5.448, 0.0], [0.498, 4.549, 36.584]], "species": ["Sn", "Ir", "Ir", "Ir", "Sn", "Sn", "Sn", "Sn", "N", "N", "N", "N", "N", "N", "N", "Ga", "Ga", "Ga", "Ga", "Ga", "Ga", "Ga", "N", "N", "N", "N", "N", "N", "N", "Al", "Al", "Al", "Al", "Al", "Al", "Al", "N", "N", "N", "N", "N", "N", "N", "Ga", "Ga", "Ga", "Ga", "Ga", "Ga", "Ga", "N", "N", "N", "N", "N", "N", "N", "Al", "Al", "Al", "Al", "Al", "Al", "Al", "N", "N", "N", "N", "N", "N", "N", "Ga", "Ga", "Ga", "Ga", "Ga", "Ga", "Ga", "N", "N", "N", "N", "N", "N", "N", "Al", "Al", "Al", "Al", "Al", "Al", "Al", "N", "N", "N", "N", "N", "N", "N", "Ga", "Ga", "Ga", "Ga", "Ga", "Ga", "Ga", "N", "N", "N", "N", "N", "N", "N", "Al", "Al", "Al", "Al", "Al", "Al", "Al", "N", "N", "N", "N", "N", "N", "Ga", "N", "Ga", "Ga", "Ga", "Ga", "Ga", "Ga", "Sn", "Sn", "Sn", "Ir", "Ir", "Ir", "Sn", "Sn", "Sn", "Sn", "Sn", "Sn", "Ir", "Ir", "Ir", "Sn", "Sn", "Sn", "Sn", "Sn", "Sn", "Ir", "Ir", "Ir", "Sn", "Sn", "Sn"], "cartesian_positions_angstrom": [[-4.718, 4.54, -13.633], [-2.669, 6.0, -12.782], [-4.472, 2.035, -12.779], [-5.438, -2.597, -12.778], [-6.285, -0.004, -12.564], [-7.455, 2.879, -12.565], [-3.204, -0.43, -12.567], [-1.913, 2.994, -12.564], [-4.71, 2.662, -10.617], [-3.099, 5.484, -10.619], [-4.777, -2.704, -10.618], [-7.82, 2.757, -10.45], [-3.139, -0.058, -10.451], [-1.626, 2.744, -10.448], [-6.292, -0.0, -10.406], [-4.718, 4.539, -10.064], [-3.179, 1.787, -9.844], [-1.534, -0.924, -9.845], [-6.299, -3.591, -9.844], [-6.249, 1.828, -9.81], [-1.605, 4.57, -9.81], [-4.73, -0.952, -9.811], [-4.718, 4.539, -7.996], [-3.151, 1.807, -7.886], [-1.563, -0.91, -7.887], [-6.295, -3.624, -7.886], [-1.583, 4.544, -7.867], [-6.282, 1.822, -7.867], [-4.717, -0.92, -7.868], [-4.711, 2.742, -7.331], [-3.166, 5.444, -7.331], [-4.705, -2.74, -7.331], [-6.288, -5.444, -7.313], [-3.142, -0.006, -7.313], [-1.579, 2.723, -7.313], [-6.291, -0.001, -7.305], [-4.713, -2.731, -5.434], [-6.292, 0.0, -5.417], [-3.146, -0.0, -5.422], [-4.716, 2.734, -5.434], [-0.001, 0.001, -5.422], [-1.574, 2.724, -5.422], [-3.156, 5.446, -5.434], [-6.29, -3.631, -4.761], [-1.579, 4.542, -4.762], [-4.718, -0.913, -4.762], [-6.288, 1.82, -4.762], [-1.574, -0.909, -4.76], [-3.148, 1.817, -4.761], [-4.719, 4.54, -4.754], [-6.291, -3.632, -2.798], [-1.573, 4.54, -2.798], [-4.718, -0.908, -2.798], [-6.291, 1.816, -2.798], [-1.573, -0.908, -2.798], [-3.145, 1.816, -2.798], [-4.718, 4.54, -2.798], [-4.718, -2.724, -2.226], [-6.291, 0.0, -2.226], [-3.145, 0.0, -2.226], [-4.718, 2.724, -2.226], [0.0, 0.0, -2.226], [-1.573, 2.724, -2.226], [-3.145, 5.448, -2.226], [-4.718, -2.724, -0.334], [-6.291, 0.0, -0.334], [-3.145, 0.0, -0.334], [-4.718, 2.724, -0.334], [0.0, 0.0, -0.334], [-1.573, 2.724, -0.334], [-3.145, 5.448, -0.334], [-6.291, -3.632, 0.334], [-1.573, 4.54, 0.334], [-4.718, -0.908, 0.334], [-6.291, 1.816, 0.334], [-1.573, -0.908, 0.334], [-3.145, 1.816, 0.334], [-4.718, 4.54, 0.334], [-6.291, -3.632, 2.3], [-1.573, 4.54, 2.3], [-4.718, -0.908, 2.3], [-6.291, 1.816, 2.3], [-1.573, -0.908, 2.3], [-3.145, 1.816, 2.3], [-4.718, 4.54, 2.3], [-4.718, -2.724, 2.872], [-6.291, 0.0, 2.872], [-3.145, 0.0, 2.872], [-4.718, 2.724, 2.872], [0.0, 0.0, 2.872], [-1.573, 2.724, 2.872], [-3.145, 5.448, 2.872], [-4.726, -2.726, 4.779], [-6.29, 0.008, 4.779], [-3.141, -0.004, 4.779], [-4.722, 2.724, 4.772], [-0.001, 0.001, 4.758], [-1.572, 2.722, 4.772], [-3.145, 5.452, 4.772], [-6.298, -3.648, 5.432], [-1.573, 4.539, 5.417], [-4.719, -0.907, 5.417], [-6.303, 1.831, 5.432], [-1.555, -0.904, 5.432], [-3.148, 1.818, 5.416], [-4.717, 4.542, 5.416], [-6.312, 1.845, 7.403], [-6.304, -3.665, 7.403], [-1.537, -0.903, 7.404], [-4.719, 4.542, 7.392], [-1.57, 4.541, 7.392], [-3.145, 1.814, 7.392], [-4.718, -0.908, 7.419], [-6.305, 0.042, 7.914], [-3.102, -0.007, 7.915], [-4.746, -2.758, 7.914], [-4.728, 2.718, 7.94], [-3.146, 5.461, 7.941], [-1.561, 2.718, 7.941], [-6.291, -5.447, 8.101], [-6.282, 0.066, 9.822], [-4.722, 2.718, 9.837], [-3.153, 5.457, 9.839], [-4.781, -2.747, 9.823], [-1.565, 2.726, 9.839], [-3.095, -0.041, 9.825], [-4.72, -0.907, 10.123], [-6.292, -5.447, 10.071], [-3.148, 1.801, 10.397], [-1.562, 4.549, 10.394], [-4.732, 4.55, 10.395], [-6.222, 1.846, 10.777], [-1.584, -0.98, 10.783], [-6.35, -3.584, 10.782], [-1.148, 5.346, 12.883], [-5.614, 4.494, 12.891], [-2.65, 1.059, 12.896], [-5.473, 1.722, 13.354], [-2.046, -1.558, 13.366], [-6.607, -2.893, 13.364], [-7.851, 2.719, 14.255], [-4.713, -0.915, 14.221], [-3.128, 3.648, 14.406], [-3.68, 6.424, 16.114], [-5.272, 1.779, 16.104], [-6.752, -2.743, 16.113], [-4.728, -0.911, 16.947], [-7.833, 2.722, 16.956], [-3.134, 3.662, 17.036], [-7.352, -0.01, 17.675], [-2.621, 0.945, 17.637], [-5.731, 4.535, 17.678], [-4.704, -0.847, 19.642], [-7.928, 2.717, 19.653], [-3.108, 3.59, 19.706], [-7.337, 0.01, 20.307], [-2.621, 0.902, 20.313], [-5.776, 4.548, 20.309], [-3.7, 6.257, 21.207], [-5.341, 1.894, 21.204], [-6.71, -2.681, 21.205]]}, "structure_relaxed_in_r2scan": {"lattice_angstrom": [[-1.573, 8.172, 0.0], [-6.291, -5.448, 0.0], [0.374, 4.576, 36.576]], "species": ["Sn", "Ir", "Ir", "Ir", "Sn", "Sn", "Sn", "Sn", "N", "N", "N", "N", "N", "N", "N", "Ga", "Ga", "Ga", "Ga", "Ga", "Ga", "Ga", "N", "N", "N", "N", "N", "N", "N", "Al", "Al", "Al", "Al", "Al", "Al", "Al", "N", "N", "N", "N", "N", "N", "N", "Ga", "Ga", "Ga", "Ga", "Ga", "Ga", "Ga", "N", "N", "N", "N", "N", "N", "N", "Al", "Al", "Al", "Al", "Al", "Al", "Al", "N", "N", "N", "N", "N", "N", "N", "Ga", "Ga", "Ga", "Ga", "Ga", "Ga", "Ga", "N", "N", "N", "N", "N", "N", "N", "Al", "Al", "Al", "Al", "Al", "Al", "Al", "N", "N", "N", "N", "N", "N", "N", "Ga", "Ga", "Ga", "Ga", "Ga", "Ga", "Ga", "N", "N", "N", "N", "N", "N", "N", "Al", "Al", "Al", "Al", "Al", "Al", "Al", "N", "N", "N", "N", "N", "N", "Ga", "N", "Ga", "Ga", "Ga", "Ga", "Ga", "Ga", "Sn", "Sn", "Sn", "Ir", "Ir", "Ir", "Sn", "Sn", "Sn", "Sn", "Sn", "Sn", "Ir", "Ir", "Ir", "Sn", "Sn", "Sn", "Sn", "Sn", "Sn", "Ir", "Ir", "Ir", "Sn", "Sn", "Sn"], "cartesian_positions_angstrom": [[-4.682, 4.551, -13.647], [-2.644, 5.997, -12.751], [-4.479, 2.051, -12.768], [-5.368, -2.569, -12.782], [-6.291, -0.003, -12.552], [-7.462, 2.903, -12.57], [-3.229, -0.469, -12.559], [-1.874, 2.974, -12.549], [-4.711, 2.675, -10.589], [-3.105, 5.482, -10.588], [-4.773, -2.701, -10.577], [-7.818, 2.761, -10.448], [-3.146, -0.058, -10.443], [-1.626, 2.747, -10.429], [-6.292, 0.001, -10.388], [-4.722, 4.543, -10.048], [-3.185, 1.79, -9.855], [-1.535, -0.922, -9.858], [-6.296, -3.587, -9.846], [-6.25, 1.831, -9.812], [-1.608, 4.573, -9.805], [-4.732, -0.95, -9.801], [-4.719, 4.54, -7.975], [-3.153, 1.806, -7.882], [-1.563, -0.907, -7.884], [-6.298, -3.624, -7.877], [-1.583, 4.547, -7.853], [-6.283, 1.822, -7.857], [-4.72, -0.919, -7.85], [-4.712, 2.741, -7.332], [-3.165, 5.447, -7.332], [-4.707, -2.74, -7.33], [-6.289, -5.443, -7.315], [-3.142, -0.005, -7.315], [-1.581, 2.723, -7.316], [-6.292, 0.001, -7.302], [-4.714, -2.732, -5.426], [-6.292, 0.0, -5.408], [-3.144, -0.001, -5.416], [-4.715, 2.731, -5.427], [-0.001, 0.0, -5.416], [-1.575, 2.723, -5.417], [-3.155, 5.448, -5.427], [-6.291, -3.631, -4.765], [-1.579, 4.542, -4.767], [-4.717, -0.913, -4.766], [-6.287, 1.82, -4.766], [-1.573, -0.909, -4.764], [-3.148, 1.816, -4.765], [-4.719, 4.54, -4.759], [-6.291, -3.632, -2.798], [-1.573, 4.54, -2.798], [-4.718, -0.908, -2.798], [-6.291, 1.816, -2.798], [-1.573, -0.908, -2.798], [-3.145, 1.816, -2.798], [-4.718, 4.54, -2.798], [-4.718, -2.724, -2.226], [-6.291, 0.0, -2.226], [-3.145, 0.0, -2.226], [-4.718, 2.724, -2.226], [0.0, 0.0, -2.226], [-1.573, 2.724, -2.226], [-3.145, 5.448, -2.226], [-4.718, -2.724, -0.334], [-6.291, 0.0, -0.334], [-3.145, 0.0, -0.334], [-4.718, 2.724, -0.334], [0.0, 0.0, -0.334], [-1.573, 2.724, -0.334], [-3.145, 5.448, -0.334], [-6.291, -3.632, 0.334], [-1.573, 4.54, 0.334], [-4.718, -0.908, 0.334], [-6.291, 1.816, 0.334], [-1.573, -0.908, 0.334], [-3.145, 1.816, 0.334], [-4.718, 4.54, 0.334], [-6.291, -3.632, 2.3], [-1.573, 4.54, 2.3], [-4.718, -0.908, 2.3], [-6.291, 1.816, 2.3], [-1.573, -0.908, 2.3], [-3.145, 1.816, 2.3], [-4.718, 4.54, 2.3], [-4.718, -2.724, 2.872], [-6.291, 0.0, 2.872], [-3.145, 0.0, 2.872], [-4.718, 2.724, 2.872], [0.0, 0.0, 2.872], [-1.573, 2.724, 2.872], [-3.145, 5.448, 2.872], [-4.726, -2.728, 4.772], [-6.29, 0.006, 4.772], [-3.14, -0.006, 4.772], [-4.721, 2.722, 4.768], [-0.0, -0.002, 4.755], [-1.571, 2.72, 4.767], [-3.145, 5.449, 4.767], [-6.298, -3.651, 5.436], [-1.573, 4.537, 5.422], [-4.719, -0.909, 5.421], [-6.303, 1.828, 5.436], [-1.555, -0.907, 5.437], [-3.147, 1.815, 5.422], [-4.717, 4.54, 5.422], [-6.312, 1.838, 7.396], [-6.305, -3.666, 7.398], [-1.54, -0.908, 7.398], [-4.721, 4.537, 7.382], [-1.573, 4.538, 7.383], [-3.144, 1.812, 7.382], [-4.719, -0.911, 7.397], [-6.306, 0.033, 7.928], [-3.107, -0.01, 7.926], [-4.744, -2.757, 7.924], [-4.726, 2.714, 7.954], [-3.147, 5.454, 7.96], [-1.564, 2.718, 7.957], [-6.291, -5.453, 8.107], [-6.28, 0.054, 9.82], [-4.72, 2.71, 9.832], [-3.149, 5.447, 9.84], [-4.779, -2.749, 9.817], [-1.563, 2.718, 9.84], [-3.098, -0.047, 9.818], [-4.718, -0.912, 10.158], [-6.288, -5.456, 10.063], [-3.154, 1.794, 10.436], [-1.557, 4.536, 10.453], [-4.727, 4.542, 10.442], [-6.216, 1.827, 10.781], [-1.592, -0.985, 10.788], [-6.337, -3.595, 10.756], [-1.197, 5.352, 12.924], [-5.558, 4.48, 12.907], [-2.63, 1.099, 12.9], [-5.51, 1.691, 13.358], [-2.05, -1.473, 13.378], [-6.522, -2.87, 13.36], [-7.832, 2.75, 14.271], [-4.689, -0.901, 14.183], [-3.136, 3.599, 14.455], [-3.676, 6.409, 16.11], [-5.289, 1.749, 16.109], [-6.725, -2.724, 16.157], [-4.721, -0.957, 16.914], [-7.812, 2.762, 16.939], [-3.096, 3.653, 17.056], [-7.352, -0.011, 17.735], [-2.612, 0.936, 17.651], [-5.688, 4.521, 17.728], [-4.733, -0.864, 19.631], [-7.942, 2.744, 19.646], [-3.143, 3.614, 19.73], [-7.343, 0.028, 20.347], [-2.635, 0.901, 20.329], [-5.785, 4.559, 20.336], [-3.731, 6.293, 21.204], [-5.358, 1.909, 21.182], [-6.752, -2.7, 21.204]]}}, {"contact_face": "(111)", "contact_strains_percent": [6.7, 6.7], "area_angstrom2": 60.0, "formula": "Al28Ga35Ir12N63Sn23", "electron_barrier_eV": 1.67, "hole_barrier_eV": 2.51, "interface_energy_J_per_m2": 1.73, "rough_electron_barrier_at_the_opposite_face_eV": 2.62, "k_mesh": [4, 4, 1], "largest_force_eV_per_angstrom": 0.104, "relaxation_settled": true, "thickest_mixed_layer_angstrom": 0.0, "contact_atoms": 35, "contact_atoms_over_3.6_angstrom_from_the_semiconductors": 21, "structure_from_the_learned_potential": {"lattice_angstrom": [[-1.573, 8.172, 0.0], [-6.291, -5.448, 0.0], [-2.107, -3.637, 36.545]], "species": ["Sn", "Ir", "Ir", "Ir", "Sn", "Sn", "Sn", "Sn", "N", "N", "N", "N", "N", "N", "N", "Ga", "Ga", "Ga", "Ga", "Ga", "Ga", "Ga", "N", "N", "N", "N", "N", "N", "N", "Al", "Al", "Al", "Al", "Al", "Al", "Al", "N", "N", "N", "N", "N", "N", "N", "Ga", "Ga", "Ga", "Ga", "Ga", "Ga", "Ga", "N", "N", "N", "N", "N", "N", "N", "Al", "Al", "Al", "Al", "Al", "Al", "Al", "N", "N", "N", "N", "N", "N", "N", "Ga", "Ga", "Ga", "Ga", "Ga", "Ga", "Ga", "N", "N", "N", "N", "N", "N", "N", "Al", "Al", "Al", "Al", "Al", "Al", "Al", "N", "N", "N", "N", "N", "N", "N", "Ga", "Ga", "Ga", "Ga", "Ga", "Ga", "Ga", "N", "N", "N", "N", "N", "N", "N", "Al", "Al", "Al", "Al", "Al", "Al", "Al", "N", "N", "N", "N", "N", "N", "N", "Ga", "Ga", "Ga", "Ga", "Ga", "Ga", "Ga", "Sn", "Sn", "Sn", "Ir", "Ir", "Ir", "Sn", "Sn", "Sn", "Sn", "Sn", "Sn", "Ir", "Ir", "Ir", "Sn", "Sn", "Sn", "Sn", "Sn", "Sn", "Ir", "Ir", "Ir", "Sn", "Sn", "Sn"], "cartesian_positions_angstrom": [[-4.714, 0.904, -13.593], [-4.963, 3.397, -12.76], [-6.754, -0.549, -12.76], [-2.427, -0.117, -12.761], [-3.148, 5.449, -12.574], [-1.954, 2.579, -12.583], [-7.536, 2.456, -12.583], [-4.66, -2.324, -12.585], [-3.104, -0.008, -10.586], [-6.319, -0.035, -10.582], [-4.735, 2.761, -10.583], [-1.609, 2.701, -10.469], [-4.722, -2.683, -10.47], [-7.826, 2.703, -10.47], [-3.147, 5.447, -10.417], [-3.198, 1.794, -9.881], [-4.71, -0.853, -9.882], [-6.248, 1.779, -9.878], [-6.291, -3.633, -9.864], [-1.572, -0.897, -9.832], [-4.73, 4.533, -9.832], [-1.564, 4.532, -9.83], [-4.712, -0.892, -7.908], [-6.291, -3.633, -7.906], [-6.279, 1.802, -7.906], [-3.163, 1.811, -7.908], [-1.571, -0.902, -7.875], [-4.725, 4.537, -7.876], [-1.568, 4.534, -7.875], [-7.853, 2.721, -7.328], [-4.722, -2.715, -7.328], [-1.58, 2.715, -7.328], [-3.145, 5.447, -7.315], [-6.287, -0.004, -7.311], [-3.145, 0.004, -7.312], [-4.722, 2.722, -7.312], [-4.722, -2.719, -5.432], [-6.291, -0.0, -5.421], [-3.147, 0.001, -5.421], [-4.72, 2.723, -5.421], [0.005, 0.001, -5.432], [-1.576, 2.719, -5.432], [-3.147, 5.448, -5.422], [-6.291, -3.632, -4.763], [-1.574, 4.537, -4.762], [-4.718, -0.907, -4.757], [-6.292, 1.816, -4.757], [-1.57, -0.906, -4.762], [-3.147, 1.817, -4.757], [-4.722, 4.543, -4.762], [-6.291, -3.632, -2.798], [-1.573, 4.54, -2.798], [-4.718, -0.908, -2.798], [-6.291, 1.816, -2.798], [-1.573, -0.908, -2.798], [-3.145, 1.816, -2.798], [-4.718, 4.54, -2.798], [-4.718, -2.724, -2.226], [-6.291, 0.0, -2.226], [-3.145, 0.0, -2.226], [-4.718, 2.724, -2.226], [0.0, 0.0, -2.226], [-1.573, 2.724, -2.226], [-3.145, 5.448, -2.226], [-4.718, -2.724, -0.334], [-6.291, 0.0, -0.334], [-3.145, 0.0, -0.334], [-4.718, 2.724, -0.334], [0.0, 0.0, -0.334], [-1.573, 2.724, -0.334], [-3.145, 5.448, -0.334], [-6.291, -3.632, 0.334], [-1.573, 4.54, 0.334], [-4.718, -0.908, 0.334], [-6.291, 1.816, 0.334], [-1.573, -0.908, 0.334], [-3.145, 1.816, 0.334], [-4.718, 4.54, 0.334], [-6.291, -3.632, 2.3], [-1.573, 4.54, 2.3], [-4.718, -0.908, 2.3], [-6.291, 1.816, 2.3], [-1.573, -0.908, 2.3], [-3.145, 1.816, 2.3], [-4.718, 4.54, 2.3], [-4.718, -2.724, 2.872], [-6.291, 0.0, 2.872], [-3.145, 0.0, 2.872], [-4.718, 2.724, 2.872], [0.0, 0.0, 2.872], [-1.573, 2.724, 2.872], [-3.145, 5.448, 2.872], [-4.723, -2.726, 4.78], [-6.293, 0.005, 4.781], [-3.143, -0.0, 4.781], [-4.718, 2.723, 4.765], [-0.001, 0.001, 4.778], [-1.574, 2.727, 4.764], [-3.148, 5.448, 4.765], [-6.304, -3.63, 5.428], [-1.582, 4.538, 5.419], [-4.719, -0.907, 5.415], [-6.285, 1.828, 5.428], [-1.568, -0.918, 5.427], [-3.144, 1.826, 5.42], [-4.713, 4.535, 5.418], [-4.709, 4.526, 7.381], [-1.589, 4.539, 7.381], [-3.137, 1.832, 7.383], [-6.31, -3.63, 7.415], [-6.28, 1.832, 7.415], [-1.564, -0.925, 7.415], [-4.718, -0.907, 7.42], [-6.329, 0.004, 7.902], [-4.703, -2.758, 7.902], [-3.123, 0.032, 7.903], [-6.291, -5.447, 7.947], [-3.155, 5.416, 7.994], [-4.686, 2.733, 7.995], [-1.595, 2.749, 7.998], [-6.327, -0.006, 9.81], [-4.696, -2.749, 9.809], [-3.137, 0.035, 9.811], [-0.002, 0.002, 9.893], [-3.165, 5.39, 9.901], [-4.659, 2.739, 9.903], [-1.614, 2.771, 9.907], [-4.721, -0.907, 10.103], [-1.599, -0.931, 10.417], [-6.261, 1.809, 10.417], [-6.298, -3.599, 10.424], [-4.771, 4.526, 10.74], [-1.564, 4.596, 10.745], [-3.108, 1.781, 10.746], [-2.05, -1.713, 12.895], [-5.37, 1.825, 12.896], [-6.776, -2.823, 12.91], [-5.555, 4.575, 13.328], [-1.153, 5.229, 13.339], [-2.775, 1.104, 13.339], [-3.166, 3.639, 14.244], [-4.725, -0.897, 14.25], [-0.01, -0.014, 14.379], [-2.669, 0.94, 16.098], [-1.058, 5.402, 16.102], [-4.174, -3.604, 16.093], [-4.71, -0.894, 16.951], [-3.176, 3.645, 16.935], [-0.01, -0.021, 17.019], [-0.523, 2.702, 17.628], [-5.275, 1.818, 17.665], [-2.098, -1.796, 17.667], [-4.734, -0.96, 19.637], [-3.089, 3.655, 19.634], [-0.049, 0.049, 19.687], [-0.525, 2.743, 20.306], [-5.24, 1.825, 20.297], [-2.098, -1.815, 20.302], [-2.734, 0.885, 21.182], [-1.014, 5.547, 21.183], [-4.114, -3.7, 21.183]]}, "structure_relaxed_in_r2scan": {"lattice_angstrom": [[-1.573, 8.172, 0.0], [-6.291, -5.448, 0.0], [-1.966, -3.664, 36.533]], "species": ["Sn", "Ir", "Ir", "Ir", "Sn", "Sn", "Sn", "Sn", "N", "N", "N", "N", "N", "N", "N", "Ga", "Ga", "Ga", "Ga", "Ga", "Ga", "Ga", "N", "N", "N", "N", "N", "N", "N", "Al", "Al", "Al", "Al", "Al", "Al", "Al", "N", "N", "N", "N", "N", "N", "N", "Ga", "Ga", "Ga", "Ga", "Ga", "Ga", "Ga", "N", "N", "N", "N", "N", "N", "N", "Al", "Al", "Al", "Al", "Al", "Al", "Al", "N", "N", "N", "N", "N", "N", "N", "Ga", "Ga", "Ga", "Ga", "Ga", "Ga", "Ga", "N", "N", "N", "N", "N", "N", "N", "Al", "Al", "Al", "Al", "Al", "Al", "Al", "N", "N", "N", "N", "N", "N", "N", "Ga", "Ga", "Ga", "Ga", "Ga", "Ga", "Ga", "N", "N", "N", "N", "N", "N", "N", "Al", "Al", "Al", "Al", "Al", "Al", "Al", "N", "N", "N", "N", "N", "N", "N", "Ga", "Ga", "Ga", "Ga", "Ga", "Ga", "Ga", "Sn", "Sn", "Sn", "Ir", "Ir", "Ir", "Sn", "Sn", "Sn", "Sn", "Sn", "Sn", "Ir", "Ir", "Ir", "Sn", "Sn", "Sn", "Sn", "Sn", "Sn", "Ir", "Ir", "Ir", "Sn", "Sn", "Sn"], "cartesian_positions_angstrom": [[-4.754, 0.902, -13.598], [-4.961, 3.396, -12.751], [-6.785, -0.545, -12.736], [-2.508, -0.153, -12.761], [-3.144, 5.452, -12.559], [-1.933, 2.551, -12.586], [-7.584, 2.5, -12.561], [-4.642, -2.284, -12.573], [-3.101, -0.006, -10.545], [-6.311, -0.032, -10.556], [-4.736, 2.76, -10.558], [-1.613, 2.699, -10.462], [-4.716, -2.672, -10.456], [-7.823, 2.703, -10.441], [-3.145, 5.451, -10.398], [-3.2, 1.795, -9.877], [-4.707, -0.847, -9.868], [-6.244, 1.78, -9.875], [-6.288, -3.626, -9.87], [-1.574, -0.892, -9.824], [-4.731, 4.532, -9.836], [-1.558, 4.534, -9.839], [-4.713, -0.893, -7.888], [-6.29, -3.631, -7.9], [-6.278, 1.803, -7.891], [-3.159, 1.812, -7.893], [-1.569, -0.902, -7.86], [-4.724, 4.537, -7.867], [-1.567, 4.534, -7.87], [-7.851, 2.722, -7.329], [-4.72, -2.715, -7.328], [-1.578, 2.716, -7.329], [-3.144, 5.446, -7.32], [-6.287, -0.002, -7.312], [-3.144, 0.005, -7.311], [-4.72, 2.721, -7.312], [-4.721, -2.72, -5.424], [-6.29, -0.001, -5.414], [-3.144, 0.0, -5.413], [-4.717, 2.724, -5.414], [0.007, 0.001, -5.425], [-1.574, 2.718, -5.425], [-3.144, 5.447, -5.418], [-6.29, -3.632, -4.768], [-1.573, 4.536, -4.767], [-4.718, -0.908, -4.763], [-6.29, 1.815, -4.763], [-1.568, -0.908, -4.768], [-3.145, 1.816, -4.762], [-4.72, 4.542, -4.767], [-6.291, -3.632, -2.798], [-1.573, 4.54, -2.798], [-4.718, -0.908, -2.798], [-6.291, 1.816, -2.798], [-1.573, -0.908, -2.798], [-3.145, 1.816, -2.798], [-4.718, 4.54, -2.798], [-4.718, -2.724, -2.226], [-6.291, 0.0, -2.226], [-3.145, 0.0, -2.226], [-4.718, 2.724, -2.226], [0.0, 0.0, -2.226], [-1.573, 2.724, -2.226], [-3.145, 5.448, -2.226], [-4.718, -2.724, -0.334], [-6.291, 0.0, -0.334], [-3.145, 0.0, -0.334], [-4.718, 2.724, -0.334], [0.0, 0.0, -0.334], [-1.573, 2.724, -0.334], [-3.145, 5.448, -0.334], [-6.291, -3.632, 0.334], [-1.573, 4.54, 0.334], [-4.718, -0.908, 0.334], [-6.291, 1.816, 0.334], [-1.573, -0.908, 0.334], [-3.145, 1.816, 0.334], [-4.718, 4.54, 0.334], [-6.291, -3.632, 2.3], [-1.573, 4.54, 2.3], [-4.718, -0.908, 2.3], [-6.291, 1.816, 2.3], [-1.573, -0.908, 2.3], [-3.145, 1.816, 2.3], [-4.718, 4.54, 2.3], [-4.718, -2.724, 2.872], [-6.291, 0.0, 2.872], [-3.145, 0.0, 2.872], [-4.718, 2.724, 2.872], [0.0, 0.0, 2.872], [-1.573, 2.724, 2.872], [-3.145, 5.448, 2.872], [-4.722, -2.724, 4.774], [-6.293, 0.007, 4.774], [-3.142, 0.002, 4.774], [-4.718, 2.726, 4.761], [-0.001, 0.003, 4.773], [-1.573, 2.728, 4.761], [-3.148, 5.451, 4.76], [-6.302, -3.629, 5.433], [-1.582, 4.541, 5.423], [-4.719, -0.904, 5.42], [-6.286, 1.829, 5.433], [-1.568, -0.914, 5.434], [-3.145, 1.827, 5.422], [-4.712, 4.538, 5.423], [-4.711, 4.534, 7.375], [-1.59, 4.547, 7.374], [-3.14, 1.836, 7.374], [-6.309, -3.625, 7.404], [-6.283, 1.837, 7.404], [-1.567, -0.917, 7.405], [-4.72, -0.901, 7.399], [-6.328, 0.01, 7.919], [-4.705, -2.748, 7.919], [-3.127, 0.035, 7.919], [-6.293, -5.442, 7.97], [-3.155, 5.426, 8.01], [-4.69, 2.739, 8.005], [-1.595, 2.753, 8.004], [-6.326, -0.004, 9.81], [-4.693, -2.736, 9.811], [-3.142, 0.042, 9.814], [-0.002, 0.007, 9.886], [-3.161, 5.404, 9.901], [-4.667, 2.748, 9.895], [-1.614, 2.77, 9.893], [-4.721, -0.9, 10.149], [-1.598, -0.914, 10.482], [-6.267, 1.81, 10.471], [-6.293, -3.596, 10.47], [-4.761, 4.535, 10.747], [-1.563, 4.588, 10.75], [-3.116, 1.8, 10.729], [-1.987, -1.716, 12.941], [-5.423, 1.839, 12.93], [-6.773, -2.88, 12.921], [-5.491, 4.608, 13.329], [-1.123, 5.147, 13.34], [-2.856, 1.066, 13.334], [-3.156, 3.603, 14.245], [-4.733, -0.921, 14.208], [-0.01, 0.037, 14.438], [-2.71, 0.91, 16.134], [-1.058, 5.404, 16.098], [-4.148, -3.579, 16.098], [-4.716, -0.871, 16.915], [-3.184, 3.601, 16.911], [-0.052, -0.025, 17.038], [-0.53, 2.698, 17.642], [-5.322, 1.824, 17.715], [-2.098, -1.796, 17.724], [-4.718, -0.951, 19.625], [-3.094, 3.627, 19.62], [-0.022, 0.017, 19.714], [-0.547, 2.732, 20.324], [-5.244, 1.802, 20.321], [-2.11, -1.834, 20.335], [-2.701, 0.903, 21.178], [-1.0, 5.505, 21.176], [-4.109, -3.721, 21.161]]}}], "run_times": ["structure search with the learned potential PET-MAD, 2 runs (161 atoms): 798 to 807 s each on 16 vCPUs (AMD EPYC).", "r²SCAN relaxation in our DFT code, 2 runs (161 atoms): 205 to 243 s each on 16 vCPUs (AMD EPYC).", "r²SCAN single point in our DFT code (161 atoms): 543 s on 16 vCPUs (AMD EPYC).", "r²SCAN single point in our DFT code (161 atoms): 195 s on 16 vCPUs (AMD EPYC)."]}